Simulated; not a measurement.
{"formula": "PbBi6Te10", "space_group": "R-3m", "property": "lattice thermal conductivity", "of": {"temperature_K": 600}, "method": {"name": "the phonons' Boltzmann equation with three-phonon, four-phonon and isotope scattering, and wave-like tunnelling between branches, on forces from r²SCAN+rVV10", "program": "The DFT code, phono3py 4.13 and FourPhonon 1.3, with our own scripts for the force constants", "known_error": "In our tests near 300 K, some in PBEsol, crystals that were too anharmonic for this method or had imaginary modes came out at 0.3 to 4 times the measured value."}, "notes": ["The crystal is taken as perfectly ordered, and any mixing of its elements on one kind of site, as in a solid solution, would usually lower the conductivity, and greatly if their masses differ widely.", "An element's sites are numbered in the order in which the structure lists them.", "Wavevectors q are in the reciprocal axes of the conventional cell.", "The vibrations are calculated without spin–orbit coupling, which can shift them with such heavy atoms.", "The remaining notes are on the crystal's structure and ground state.", "The ground state's band edges weren't searched for again with spin–orbit coupling, so its gap with that may be too wide. The ground state's two gaps alone don't show whether spin–orbit coupling has inverted the bands.", "Without spin–orbit coupling, the gap in r²SCAN+rVV10 of a compound of Pb, Bi or Po can be far wider than the real one, as it is in PbTe and Bi₂Te₃.", "With spin–orbit coupling a gap in r²SCAN+rVV10 is usually too narrow, unless the bands are inverted, so it needn't be nearer the real one than the gap without."], "caution": "Some of these results are doubtful; see the notes after them.", "structure": {"cell": {"a": 4.415, "c": 105.404}, "sites": [["Pb", "3a", 0, 0, 0], ["Bi", "6c", 0, 0, 0.2353], ["Bi", "6c", 0, 0, 0.2954], ["Bi", "6c", 0, 0, 0.47], ["Te", "6c", 0, 0, 0.054], ["Te", "6c", 0, 0, 0.1173], ["Te", "6c", 0, 0, 0.1806], ["Te", "6c", 0, 0, 0.3519], ["Te", "6c", 0, 0, 0.4153]], "relaxed_in": "r²SCAN+rVV10", "starting_structure": "a calculated one from the Materials Project"}, "values": {"conductivity_W_per_m_K": null}, "ground_state": {"method": "r²SCAN+rVV10", "program": "dft", "energy_above_hull_meV_per_atom": 0, "magnetic_order": "none"}, "notes_on_the_results": {"notes": ["The conductivity isn't settled, since in displacements as large as thermal motion's at 600 K the cubic forces are 31.2% of the harmonic ones, and we trust force constants of the lattice at rest only up to 30%. Its phonons' widths are on average 5.7% of their frequencies. The fitted force constants give no imaginary phonon.", "Much of the heat would pass by tunnelling between modes, which this method overestimates in a crystal of weakly bound layers, chains or molecules. The solution itself came to 0.67 W/(m K), as a mean over directions. That and the figures below may be far off, and count as no values. In our tests, crystals that were too anharmonic mostly came out at 0.4 to 0.9 times their measured conductivities, but CuI at 4 times. The force constants were fitted to the forces in 82 randomly displaced supercells, with Born charges found by perturbation theory with r²SCAN.", "By direction, the solution came to 0.82 W/(m K) in the plane of a and b, and 0.37 along c. The lowest isn't settled, since much of it is tunnelling between modes, which this method overestimates across weakly bound layers or chains.", "The heat capacity is 1.18 MJ/(m³ K). In displacements as large as classical thermal motion's, the cubic forces are 31% of the harmonic ones. The strongest bonds set that figure, which says little of a loosely held atom. Over all the modes, most of which carry little heat, the phonons' widths are on average 5.7% of their frequencies, and would be 3.6% without four-phonon scattering. Four-phonon collisions make 15% of the scattering of those that carry the heat.", "Half of the heat is carried by phonons below 29 cm⁻¹, and nine tenths below 79, in a spectrum that reaches 144. Half is carried by free paths of over 10.0 nm, in modes that hold 1.9% of the heat capacity. Half is carried by phonons that are faster than 1.1 km/s, and half by those that live longer than 7.2 ps. These medians follow whichever modes still carry the heat, so more scattering can raise them.", "By frequency, in steps of 20 cm⁻¹ from zero, the shares of the heat are 34, 40, 13, 3, 4 and 3%, with 3% above 120. By branch, counted from the lowest at each wavevector, the first 6 carry 12, 10, 14, 8, 8 and 8%, and the other 45 together 40%.", "These are the 8 modes with the largest shares of the heat on this mesh of 441 wavevectors, each with its number of equivalent wavevectors, its frequency, speed and lifetime, and their joint share: branch 3 at q = (0, 0, 1/3), ×2, 2 cm⁻¹, 2.1 km/s, 1,100 ps, 3.8%; branch 4 at q = (0, 1/7, 1/3), ×6, 19 cm⁻¹, 1.6 km/s, 10 ps, 1.5%; branch 1 at q = (0, 1/7, 4/3), ×6, 17 cm⁻¹, 1.5 km/s, 14 ps, 1.5%; branch 3 at q = (0, 1/7, 2/3), ×6, 18 cm⁻¹, 1.4 km/s, 13 ps, 1.4%; branch 1 at q = (0, 1/7, 1), ×6, 17 cm⁻¹, 1.5 km/s, 12 ps, 1.3%; branch 4 at q = (1/7, 0, 0), ×6, 20 cm⁻¹, 1.6 km/s, 8.7 ps, 1.3%; branch 3 at q = (0, 0, 2/3), ×2, 5 cm⁻¹, 2.1 km/s, 350 ps, 1.2%; branch 10 at q = (1/7, 0, 1), ×6, 32 cm⁻¹, 1.8 km/s, 7.5 ps, 1.2%. The modes nearest Γ also stand for the longer waves that the mesh misses, so their shares, and those of the lowest frequencies, depend on the mesh.", "It would be 15% higher without four-phonon scattering, the same with one isotope of each element, and 1% lower by relaxation times, which treat every collision as resisting the flow. Tunnelling between modes gives 32% of it, or 0.21 W/(m K), which is left out of the shares of the heat above. Our own correction for the longest sound waves, which phono3py's mesh samples poorly, has taken 30% off the conductivity. In grains of 100 nm, whose walls scatter every phonon, it is 0.60 W/(m K), or 90% as much. That includes 0.19 W/(m K) of tunnelling, which was calculated again with the walls' scattering added to the modes' widths. Of the heat in those grains, tunnelling aside, half is carried below 30 cm⁻¹ and nine tenths below 85, and the lowest three branches carry 35%. Tunnelling isn't calculated again for the mean values without four-phonon scattering and with one isotope of each element, but is held at 0.21 W/(m K).", "By the fitted force constants, the lowest optical mode at Γ is 12 cm⁻¹, moving the atoms mostly perpendicular to c, with 48% of its kinetic energy on Bi (24% on Bi2 and 14% on Bi3), 39% on Te (11% on Te4 and 11% on Te1) and 13% on Pb; and the lowest mode of the waves that double the cell, at q = (0, 0, 3/2), is 7 cm⁻¹, moving the atoms mostly perpendicular to c, with 43% of its kinetic energy on Te (17% on Te4 and 16% on Te1), 42% on Bi (30% on Bi2) and 15% on Pb. Under 40 cm⁻¹ the fit can be off by tens of cm⁻¹, and can hide a weak instability. A mode can be low because its atoms are heavy, so these shares needn't show which atom is held most loosely.", "At 600 K its phonons are strongly damped. Heat then also shifts their frequencies, which is left out, and can change the value by a third or more.", "A separate calculation of its harmonic spectrum, by frozen waves, found no imaginary mode at its own wavevectors."]}, "run_times": {"this_property": ["Drawing of randomly displaced supercells: 2 s on 4 vCPUs (AMD EPYC).", "r²SCAN+rVV10 single point, 86 runs: from 16 s (51 atoms, 8 k-points) to 2.6 min (85 atoms, 12 k-points) on 16 vCPUs, summing to 63 min.", "r²SCAN DFPT permittivity and Born charges with their ground state (17 atoms, 100 k-points, further k-points of its own for the field's response): 5.1 min on 16 vCPUs (Intel Xeon).", "phono3py and FourPhonon, phonon Boltzmann transport with three-phonon scattering and randomly sampled four-phonon processes, after a fit of force constants to given forces (17 atoms, 441 three-phonon q-points): 6.6 min on 16 vCPUs (AMD EPYC).", "Together these used 20 vCPU-hours."]}}